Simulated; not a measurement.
{"series": "2 N in place of 2 O beside it at the O vacancy of amorphous SiO₂ in a stack of amorphous SiO₂ on amorphous InGaZnO₄ (model 2), by its depth at interface 1, amorphous InGaZnO₄ under amorphous SiO₂", "what_changes": "its depth, and with it the local bonds and strain, which differ from site to site", "about": "These values are gathered from the members' own records, and the series may have further members that aren't given here. A pair of members is compared in the methods that have both. The methods disagree on it if two put it in opposite orders, each by more than any stated margin, and it's otherwise too close to tell if one is within that margin. Signs are counted likewise. A percentage is null where the mean size is within the margin. Agreement between methods doesn't show that they're right.", "quantities": [{"quantity": "the energy that passivation takes up, in eV, with atoms exchanged with their elements and the Fermi level at mid-gap in amorphous InGaZnO₄", "methods_and_checks": ["Plane-wave PAW DFT, with waves that fade out about a cutoff of 510 eV and end at 561, the one k-point (¼, ¼, ¼) and 0.01 eV of Gaussian smearing. The meta-GGA r²SCAN and the screened hybrid HSE06 each relaxed all the atoms, at a fixed lattice. The learned potential PET-MAD proposed the forms. Each defect is in its lowest held charge, and a group such as OH is whole unless a note says otherwise. A layer's band edges are calculated apart, in the same functional on a k-mesh, and lined up by the potential at its inner atoms. They are the bulk material's, and lack a thin layer's confinement, though a monolayer's are those of the lone sheet. A crystal's have r²SCAN's shift from spin–orbit coupling, which nothing else has, and a glass's lie in the tails of its bands. Against 10 measured activation energies of H₂'s reaction with dangling bonds and of the H's loss, with zero-point terms, HSE06 was 0.35 eV off on average (16% of their size). That missed our marks, but beat predicting no change between like cases. The others' mean misses were: HISS 0.36 eV (17%), r²SCAN 0.39 eV (18%). At the Si and Ge of a channel, its barriers counted from H₂ in the gas were on average 0.33 eV too low (21%), and its energies to free an H atom 0.48 eV too high (18%). Some of the measured barriers count from H₂ dissolved in the oxide, which could move that first error by 0.1 eV (6%) either way. Those are all in Si, SiGe, SiC or SiO₂, and no other material's, passivant's or step's energy was checked. r²SCAN's anharmonic X–H stretches were on average 2.6% from 12 measured ones, some of them on free surfaces. That failed our check, as it did no better between like cases than predicting no change. Against 10 measured levels of dangling bonds at Si and SiC under SiO₂, HSE06 was 0.58 eV off on average (28% of the gap). That failed our check, as it did no better between like cases than predicting no change. On Si its +1/0 levels were on average 0.31 eV too low (28%), and its 0/−1 levels 0.13 eV too high (12%). Against 46 measured levels of main-group defects in bulk crystals, placed in the middle of such stacks' channels, HSE06 gave a value for 43, and was 0.13 eV off on average (7% of the gap). That missed our marks, but beat predicting no change between like cases. Against 24 measured levels of transition metals placed likewise, HSE06 was 0.18 eV off on average (13% of the gap). That passed our check. Against 9 measured levels in insulators, which are less surely assigned, HSE06 gave a value for 7, and was 0.54 eV off on average (8% of the insulator's calculated gap), mostly too low. That missed our marks, but beat predicting no change between like cases. Against 36 measured valence offsets at insulators, HSE06 was 0.73 eV off on average (36% of their size), mostly too low. That missed our marks, but beat predicting no change between like cases. HSE06's isotropic hyperfine couplings were a median of 22% from 9 measured ones. That missed our marks, but beat predicting no change between like cases. For amorphous SiO₂ on amorphous InGaZnO₄ (model 2), the HSE06 barrier for holes from amorphous InGaZnO₄ into amorphous SiO₂, as a mean over its interfaces, is 0.48 eV (30%) under one laboratory's measurement."], "members": [{"member": "at a depth of -0.5 Å (O186, which was bonded to one In, one Si and one Zn)", "note": "At mid-gap HSE06 has the charge +2 when bare, and +1 with the passivant. Bare: In HSE06's charge +2, +1 and 0 the atoms that have moved or rebonded reach nearly or right across the cell, so that form may need its own periodic images. Bare: In HSE06 these atoms have left their sites in the clean stack, by up to 2.2 Å: in charge +2, Si157; in charge +1 and 0, Zn44 and Si157. The energies and levels of such a charge include that rearrangement. Bare: In HSE06's charge +2, +1 and 0 the stack has rebonded well beyond the defect, and an atom over 5 Å away has moved by over 1 Å. Its energy and levels include that rearrangement. With the passivant: In charge 0 the atoms ended in different forms in HSE06 and r²SCAN, so part of their difference is one of structure. ", "HSE06": 9.2, "HISS": 9.62, "r²SCAN": 8.75}, {"member": "at a depth of 0.4 Å (O241, which was bonded to two In and one Si)", "note": "At mid-gap HSE06 has the charge +2 when bare, and 0 with the passivant. Bare: In HSE06 these atoms have left their sites in the clean stack, by up to 2.8 Å: in charge +2, +1 and 0, In28. The energies and levels of such a charge include that rearrangement. Bare: In HSE06's charge +2 the stack has rebonded well beyond the defect, and an atom over 5 Å away has moved by over 1 Å. Its energy and levels include that rearrangement. With the passivant: In r²SCAN charge +1 lies 0.26 eV lower, by its relaxation alone, once the defect has moved to a site nearby, which isn't counted here. With the passivant: In HSE06 these atoms have left their sites in the clean stack, by up to 3.0 Å: in charge +1 and 0, N247, In28, O87 and O192. The energies and levels of such a charge include that rearrangement. With the passivant: In HSE06's charge +1 and 0 the stack has rebonded well beyond the defect, and an atom over 5 Å away has moved by over 1 Å. Its energy and levels include that rearrangement. ", "HSE06": 7.71, "HISS": 8.09, "r²SCAN": 7.15}], "agreement": {"margin": 0.05, "all methods": {"on_each_member's_sign": {"agree": 2, "disagree": 0}, "on_each_pair's_order": {"agree": 1, "disagree": 0}}, "HISS against HSE06": {"on_each_member's_sign": {"agree": 2, "disagree": 0}, "on_each_pair's_order": {"agree": 1, "disagree": 0}, "mean_difference": 0.4, "mean_absolute_difference_as_percent_of_the_mean_size": 4.7, "mean_absolute_difference_in_changes_between_members_as_percent_of_their_mean_size": 2.7}, "r²SCAN against HSE06": {"on_each_member's_sign": {"agree": 2, "disagree": 0}, "on_each_pair's_order": {"agree": 1, "disagree": 0}, "mean_difference": -0.505, "mean_absolute_difference_as_percent_of_the_mean_size": 6.0, "mean_absolute_difference_in_changes_between_members_as_percent_of_their_mean_size": 7.4}}}, {"quantity": "the level +1/0 with the passivant, in eV over the valence edge of amorphous InGaZnO₄", "methods_and_checks": ["Plane-wave PAW DFT, with waves that fade out about a cutoff of 510 eV and end at 561, the one k-point (¼, ¼, ¼) and 0.01 eV of Gaussian smearing. The meta-GGA r²SCAN and the screened hybrid HSE06 each relaxed all the atoms, at a fixed lattice. The learned potential PET-MAD proposed the forms. Each defect is in its lowest held charge, and a group such as OH is whole unless a note says otherwise. A layer's band edges are calculated apart, in the same functional on a k-mesh, and lined up by the potential at its inner atoms. They are the bulk material's, and lack a thin layer's confinement, though a monolayer's are those of the lone sheet. A crystal's have r²SCAN's shift from spin–orbit coupling, which nothing else has, and a glass's lie in the tails of its bands. Against 10 measured activation energies of H₂'s reaction with dangling bonds and of the H's loss, with zero-point terms, HSE06 was 0.35 eV off on average (16% of their size). That missed our marks, but beat predicting no change between like cases. The others' mean misses were: HISS 0.36 eV (17%), r²SCAN 0.39 eV (18%). At the Si and Ge of a channel, its barriers counted from H₂ in the gas were on average 0.33 eV too low (21%), and its energies to free an H atom 0.48 eV too high (18%). Some of the measured barriers count from H₂ dissolved in the oxide, which could move that first error by 0.1 eV (6%) either way. Those are all in Si, SiGe, SiC or SiO₂, and no other material's, passivant's or step's energy was checked. r²SCAN's anharmonic X–H stretches were on average 2.6% from 12 measured ones, some of them on free surfaces. That failed our check, as it did no better between like cases than predicting no change. Against 10 measured levels of dangling bonds at Si and SiC under SiO₂, HSE06 was 0.58 eV off on average (28% of the gap). That failed our check, as it did no better between like cases than predicting no change. On Si its +1/0 levels were on average 0.31 eV too low (28%), and its 0/−1 levels 0.13 eV too high (12%). Against 46 measured levels of main-group defects in bulk crystals, placed in the middle of such stacks' channels, HSE06 gave a value for 43, and was 0.13 eV off on average (7% of the gap). That missed our marks, but beat predicting no change between like cases. Against 24 measured levels of transition metals placed likewise, HSE06 was 0.18 eV off on average (13% of the gap). That passed our check. Against 9 measured levels in insulators, which are less surely assigned, HSE06 gave a value for 7, and was 0.54 eV off on average (8% of the insulator's calculated gap), mostly too low. That missed our marks, but beat predicting no change between like cases. Against 36 measured valence offsets at insulators, HSE06 was 0.73 eV off on average (36% of their size), mostly too low. That missed our marks, but beat predicting no change between like cases. HSE06's isotropic hyperfine couplings were a median of 22% from 9 measured ones. That missed our marks, but beat predicting no change between like cases. For amorphous SiO₂ on amorphous InGaZnO₄ (model 2), the HSE06 barrier for holes from amorphous InGaZnO₄ into amorphous SiO₂, as a mean over its interfaces, is 0.48 eV (30%) under one laboratory's measurement."], "members": [{"member": "at a depth of -0.5 Å (O186, which was bonded to one In, one Si and one Zn)", "note": "Bare: In HSE06 these atoms have left their sites in the clean stack, by up to 2.2 Å: in charge +2, Si157; in charge +1 and 0, Zn44 and Si157. The energies and levels of such a charge include that rearrangement. Bare: In HSE06's charge +2, +1 and 0 the stack has rebonded well beyond the defect, and an atom over 5 Å away has moved by over 1 Å. Its energy and levels include that rearrangement. With the passivant: In charge 0 the atoms ended in different forms in HSE06 and r²SCAN, so part of their difference is one of structure. ", "HSE06": 1.77, "HISS": 2.41, "TASK": 0.7, "r²SCAN": 0.97}, {"member": "at a depth of 0.4 Å (O241, which was bonded to two In and one Si)", "note": "Bare: In HSE06 these atoms have left their sites in the clean stack, by up to 2.8 Å: in charge +2, +1 and 0, In28. The energies and levels of such a charge include that rearrangement. Bare: In HSE06's charge +2 the stack has rebonded well beyond the defect, and an atom over 5 Å away has moved by over 1 Å. Its energy and levels include that rearrangement. With the passivant: In r²SCAN charge +1 lies 0.26 eV lower, by its relaxation alone, once the defect has moved to a site nearby, which isn't counted here. With the passivant: In HSE06 these atoms have left their sites in the clean stack, by up to 3.0 Å: in charge +1 and 0, N247, In28, O87 and O192. The energies and levels of such a charge include that rearrangement. With the passivant: In HSE06's charge +1 and 0 the stack has rebonded well beyond the defect, and an atom over 5 Å away has moved by over 1 Å. Its energy and levels include that rearrangement. "}]}]}